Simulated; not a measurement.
{"formula": "MgGeAs2", "space_group": "I-42d", "property": "surface energy and band edges", "of": {"face": "(0 0 1)", "terminations": ["MgGe, with 2 As at 1.39 Å beneath it as cut", "2 As, with MgGe at 1.39 Å beneath it as cut"]}, "method": {"name": "r²SCAN on a slab", "program": "dft"}, "notes": ["The cut breaks 5.6 Ge–As (2.44 Å) and 5.6 Mg–As (2.62 Å) bonds per nm², for the two new faces together.", "The slab's two sides differ, so its energy and stress are their means, and any pair of numbers is in the order of the terminations.", "The slab is bare and stoichiometric. A learned potential (PET-OMat) chose its cut.", "The remaining notes are on the crystal's structure and ground state.", "The gap in r²SCAN is typically 20 to 30% too narrow, by our tests."], "caution": "Some of these results are doubtful; see the notes after them.", "structure": {"cell": {"a": 5.963, "c": 11.097}, "sites": [["Mg", "4a", 0, 0, 0], ["Ge", "4b", 0, 0, 0.5], ["As", "8d", 0.2753, 0.25, 0.125]], "relaxed_in": "r²SCAN", "starting_structure": "a calculated one from the Materials Project", "slab": {"atoms": 64, "thickness_A": 22.2, "surface_cell": {"a": 8.43, "b": 8.43, "gamma": 90.0}}}, "values": {"mean_surface_energy_J_per_m2": null, "ionisation_energy_eV": null, "electron_affinity_eV": null}, "ground_state": {"method": "r²SCAN", "program": "dft", "energy_above_hull_meV_per_atom": 8, "magnetic_order": "none"}, "notes_on_the_results": {"notes": ["As cut, the slab has an electric field inside, from a polar cut or from charge that passes between its sides, and it wasn't relaxed. Another termination of this face needn't have one. Such a field tilts a slab's levels, and makes its energy depend on its thickness. So its figures are unreliable, and none is given as a value."], "on_the_method": {"known_error": "None applies, since it gives no value."}}, "run_times": {"this_property": ["The learned potential PET-OMat, screening and relaxations of candidate slabs, 3 runs (at most 128 atoms): from 63 s (1 face) to 3.8 min (13 faces) on 16 vCPUs, summing to 6.0 min.", "r²SCAN relaxation in a fixed cell, 11 runs (cell with vacuum): from 69 s (24 atoms, 9 k-points, 6 steps) to 24 min (64 atoms, 8 k-points, 5 steps) on 16 vCPUs (AMD EPYC), summing to 82 min.", "r²SCAN single point, 8 runs: from 5 s (8 atoms, 54 k-points) to 86 s (8 atoms, 1,040 k-points) on 4 vCPUs (AMD EPYC), summing to 3.5 min.", "r²SCAN single point, 23 runs: from 14 s (16 atoms, 105 k-points) to 24 min (64 atoms, 40 k-points, cell with vacuum) on 16 vCPUs, summing to 74 min.", "r²SCAN single point with band energies, 4 runs (cell with vacuum): from 4.8 min (40 atoms, 9 k-points, bands at 20 k-points) to 6.5 min (64 atoms, 15 k-points, bands at 17 k-points) on 16 vCPUs (AMD EPYC), summing to 24 min.", "r²SCAN single point with band energies, 2 runs (8 atoms, bands at 1 k-point): 4 s (32 k-points) and 5 s (75 k-points) on 4 vCPUs (AMD EPYC).", "HSE06 single point with band energies (8 atoms, 75 k-points, bands at 4 k-points): 38 s on 16 vCPUs (AMD EPYC).", "HSE06 single point, 4 runs (cell with vacuum): from 5.9 min (24 atoms, 4 k-points) to 70 min (48 atoms, 6 k-points) on 16 vCPUs (AMD EPYC), summing to 2.3 h.", "HSE06 single point (48 atoms, 6 k-points, cell with vacuum): 38 min on 32 vCPUs (AMD EPYC).", "Together these used 107 vCPU-hours.", "These runs were for 6 cuts of its faces together."]}}